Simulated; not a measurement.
{"property": "adsorption energy", "adsorbate": "Al(NMe2)3", "adsorbate_name": "tris(dimethylamido)aluminium", "adsorbate_formula": "C6H18AlN3", "surface": "α-cristobalite SiO₂(101) with 4.9 single silanols per nm²", "series": ["Adsorption of compounds of Al on α-cristobalite SiO₂(101) with 4.9 single silanols per nm², changing the ligands", "Adsorption of the compounds M(NMe2)3 on α-cristobalite SiO₂(101) with 4.9 single silanols per nm², changing the central atom M", "Adsorption of Al(NMe2)3 on hydroxylated crystalline oxides, changing the oxide", "Adsorption of Al(NMe2)3 on hydroxylated SiO₂, changing its form and face", "Adsorption of Al(NMe2)3 on the metals, nitrides and oxides that meet in selective deposition, changing the surface"], "definition": "The energy of the slab with one adsorbate, less those of the relaxed clean slab and the free adsorbate, so that a negative one means binding. It has no zero-point, thermal or spin–orbit term.", "method": "Plane-wave PAW DFT, with a dipole correction and Gaussian smearing of 0.01 eV, extrapolated to none. r²SCAN+rVV10 relaxed the slabs at a cutoff of 570 eV with the Γ point. rev-vdW-DF2, RPBE-D3, HSE06-D3 and ωB97M-V are self-consistent single points on those structures, at 510 eV (570 for ωB97M-V). D3 is the dftd3 library's, with zero damping for RPBE and Becke–Johnson damping for HSE06. The free adsorbate is in a box, at Γ, relaxed from a conformer that the learned potential OrbMol chose. The DFT code's cutoffs are the middle of a smooth edge, and its single points have its search for lower electronic states. The slab's runs have no spin, and that with the adsorbate was tested for a magnetic state.", "slab": "The slab was cut from the bulk crystal, with two sheets of tetrahedra. Its lowest layers are held at the bulk's places, and their cut bonds are capped with H. Its top was annealed with the learned potential PET-MAD-S 1.6, and r²SCAN+rVV10 then chose among several forms. Its cell has 64 O, 32 Si and 16 H, and one adsorbate on one side, which is 0.61 per nm².", "search": "The learned potential PET-MAD with D3 and another learned potential proposed poses from 240 starts and 48 further moves. DFT took a few steps in 17 trials, and went on to relax 8. The search was for the whole molecule, and didn't look for its reactions, whose products may lie much lower. Starts were put in contact, so a barrier may lie between the gas and a structure here.", "known_errors": "Against 14 measured energies of small molecules on hydroxylated silica, r²SCAN+rVV10 failed our check. It missed them by 0.51 eV on average (95% of their mean), mostly binding too strongly, and changes between like cases by 0.30 eV (326%). The other methods' errors in the energies were 83% in rev-vdW-DF2, 78% in RPBE-D3, 101% in HSE06-D3 and 93% in ωB97M-V. All but one of those cases set a powder against the best site of a small patch of glass, which has deep hollows and strained Si. They leave out additions across a Si–O bond, by a rule made after the first results. On quartz, the one crystal, r²SCAN+rVV10's error was 5%. None of those adsorbates had Al. In 76 adsorptions of molecules on silicon and, less often, its oxide and nitride, mostly weak ones, the mean differences from our values corrected to CCSD(T) were 8% (0.05 eV) for r²SCAN+rVV10, 10% for rev-vdW-DF2, 12% for ωB97M-V, 15% for RPBE-D3 and 17% for HSE06-D3. In 70 random cases, two searches that were at least as thorough as this one differed by over 0.05 eV in five (by up to 1.2 eV, or about 50%), and in a sixth only one of them found a minimum with the molecule whole. So a lower structure is missed in a few per cent or more. In 25 cases, 1.3 to 2 times the area moved the energy by 0.02 eV on average (1%), and 0.19 at most. In 27 cases on nine crystalline faces, a slab half as thick again moved it by 0.01 eV on average (1%) and 0.08 at most, but on rutile TiO₂(110) the thickness moved it by up to 0.3 eV (12%).", "notes": ["The energies count from a single molecule, but its vapour can be largely dimers or larger clusters, from which it would bind less strongly."], "adsorption_energy_eV": {"r²SCAN+rVV10": -1.59, "rev-vdW-DF2": -1.43, "RPBE-D3": -1.32, "HSE06-D3": -1.59, "ωB97M-V": -1.48}, "agreement": "The 5 functionals agree on the sign. They span 0.27 eV, or 17% of r²SCAN+rVV10's value.", "lower_product_from_another_start": {"about": "So in r²SCAN+rVV10 the whole adsorbate is at best metastable. The barrier to this wasn't calculated and may be high, and other products may lie lower.", "binding": "It has become C6H19AlN3 (with H from the slab, bonded to the surface's O). Within the slab 1 O–H bond opened.", "energy_from_the_same_zero_eV": {"r²SCAN+rVV10": -3.23, "rev-vdW-DF2": -2.99, "RPBE-D3": -2.93, "HSE06-D3": -3.2, "ωB97M-V": -3.16}}, "log10_of_the_desorption_rate_per_s": {"about": "Only an estimate, which takes the binding energy for the barrier. Its prefactor of 1e16 per second is assumed, and could be off by two or three powers of ten. Each 0.1 eV of error in the energy is about another, and r²SCAN+rVV10 mostly binds too strongly, so the true rate is probably higher, and may lie outside the range. A reaction may come first.", "150 °C": {"r²SCAN+rVV10": -3, "range_over_the_functionals": [-3, 0]}, "300 °C": {"r²SCAN+rVV10": 2, "range_over_the_functionals": [2, 4]}}, "in_r²SCAN+rVV10": {"geometry": {"about": "A bond here is a distance within 0.4 Å of the sum of two covalent radii, or 0.3 Å with H.", "binding": "Its Al is bonded to 1 O of the surface. It accepts 2 hydrogen bonds.", "bonds_to_the_surface": {"adsorbate Al (which had bonds to 3 N) to surface O (which had bonds to 1 H and 1 Si)": {"ang": [1.93], "bond_index_ICOBI": [0.38]}}, "hydrogen_bonds_ang": [{"surface O–H···N": 1.52}, {"surface O–H···N": 1.68}], "height_of_its_lowest_C_over_the_outermost_O_ang": 1.0, "its_most_changed_bonds_free_and_adsorbed_ang": {"Al–N": [[1.777, 1.856], [1.777, 1.841], [1.777, 1.811]], "C–N": [[1.447, 1.472], [1.447, 1.469], [1.447, 1.464], [1.447, 1.463]]}, "angles_free_and_adsorbed_deg": {"at its bonded Al": [[120.0, 120.0, 120.0], [113.2, 114.5, 120.1]]}, "largest_move_in_the_slab_but_for_H_ang": {"O": 0.31}, "shortest_distance_to_its_periodic_images_ang": 6.09}, "parts_of_the_energy_eV": {"straining_the_slab": 0.69, "straining_the_adsorbate": 1.15, "between_its_periodic_images_without_the_slab": 0.0, "joining_the_two_in_those_shapes": -3.43}, "rVV10's_term_within_the_whole_eV": -0.48, "bader_charges_e": {"net_on_the_adsorbate's_atoms": 0.21, "at_its_closest_bonds_before_and_after": {"adsorbate Al (which had bonds to 3 N)": [2.46, 2.52], "surface O (which had bonds to 1 H and 1 Si)": [-1.45, -1.51]}}, "dipole_of_the_free_adsorbate_debye": 0.0, "shift_of_the_vacuum_level_on_adsorption_eV": -0.41, "other_relaxed_structures": [{"binding": "No atom of it is within bonding distance of the surface. It accepts 1 hydrogen bond.", "energy_from_the_same_zero_eV": -0.89}], "structure": {"about": "In Å, from the slab's nearest atom, with z along the outward normal.", "cell_ang": [[12.857, 0.0, 0.0], [-2.052, 12.692, 0.0], [0.0, 0.0, 32.0]], "adsorbate": ["Al 2.05 1.02 1.29", "C -0.55 0.05 2.14", "N 0.66 -0.19 1.36", "C 0.99 -1.62 1.36", "H -0.40 -0.10 3.21", "H -0.91 1.07 1.97", "H -1.35 -0.62 1.81", "H 1.90 -1.81 0.79", "H 0.18 -2.20 0.90", "H 1.14 -2.01 2.37", "C 2.45 3.75 0.65", "N 1.48 2.78 1.15", "C 1.00 3.26 2.46", "H 3.33 3.85 1.31", "H 1.99 4.75 0.58", "H 2.79 3.50 -0.35", "H 0.45 4.20 2.33", "H 0.32 2.54 2.92", "H 1.82 3.44 3.16", "C 4.73 1.29 2.29", "N 3.45 0.60 2.36", "C 3.31 -0.10 3.62", "H 4.85 1.81 1.33", "H 5.57 0.59 2.40", "H 4.84 2.05 3.09", "H 2.33 -0.58 3.68", "H 3.40 0.58 4.48", "H 4.07 -0.88 3.74"], "nearest_atoms_of_the_slab": ["H 0.00 0.00 0.00", "H 0.15 3.15 0.20", "O 3.02 0.56 -0.31", "H 3.72 0.01 0.09", "O 3.45 -3.13 -0.71", "O -0.60 0.17 -0.84", "O 1.93 1.91 -2.19", "O 0.83 5.24 -1.77", "O 4.57 2.09 -1.77", "O -0.65 3.57 -0.30", "Si 3.29 1.13 -1.87", "O 3.35 5.38 -2.46", "H 4.37 -3.12 -0.39", "O 0.30 -1.93 -2.27", "Si -0.44 4.21 -1.75", "Si 1.87 6.00 -2.71", "O -0.86 -4.30 -1.74", "Si -0.59 -0.57 -2.24", "Si 4.89 5.78 -2.22", "O 5.75 4.42 -2.32", "Si 5.65 2.86 -2.71", "H -3.05 3.09 -0.37", "O 5.10 6.46 -0.75", "Si 3.21 -3.76 -2.19", "Si 0.19 -3.49 -2.68"]}}, "orbital_levels_from_the_vacuum_eV": {"about": "A thin slab's edges differ from a thick crystal's, and may be those of either face. An empty level within 1.2 eV of the vacuum is left out.", "r²SCAN+rVV10": {"clean_slab_over_the_whole_zone": {"highest_filled": -8.31, "lowest_empty": -1.59}, "free_adsorbate": {"highest_filled": -4.85}, "with_the_adsorbate_on_the_mesh": {"highest_filled": -4.85, "lowest_empty": -1.23, "shares_of_those_on_the_adsorbate": [0.94, 0.12]}}, "HSE06": {"clean_slab_over_the_whole_zone": {"highest_filled": -9.17, "lowest_empty": -1.4}, "free_adsorbate": {"highest_filled": -5.53}, "with_the_adsorbate_on_the_mesh": {"highest_filled": -5.51, "shares_of_those_on_the_adsorbate": [0.95]}}}, "runs_below": "They are those on the slab with its adsorbate, and any that ran out of memory. The references' had like inputs, and are left out with their warnings. The first steps were stopped after six on purpose, which the DFT code can call a failure.", "run_times": ["run in the DFT code that needed more memory, 4 runs: 45 to 157 s each on 8 vCPUs (AMD EPYC, Intel Xeon).", "relaxations with a learned potential, and not DFT (140 atoms): 44 s on one shared H100.", "search for poses with the learned potential PET-MAD-S 1.6.0 and D3 (140 atoms): 3,198 s on 16 vCPUs (AMD EPYC).", "r²SCAN+rVV10 first steps from several poses in the DFT code, 5 runs (140 atoms): 269 to 584 s each on 8 vCPUs (AMD EPYC).", "r²SCAN+rVV10 relaxation, 8 runs (140 atoms): 221 to 541 s each on 8 vCPUs (AMD EPYC).", "r²SCAN+rVV10 single point, 3 runs (140 atoms): 69 to 182 s each on 16 vCPUs (AMD EPYC).", "rev-vdW-DF2 and RPBE single points, 2 runs (140 atoms): 60 to 78 s each on 8 vCPUs (AMD EPYC).", "HSE06 single point, 2 runs (140 atoms): 15 to 16 s each on one H200.", "ωB97M-V single point, 2 runs (140 atoms): 21 to 26 s each on one H200."]}